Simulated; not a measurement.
{"material": "amorphous Fe₆₃P₁₅Ta₁₄Nb₈", "nominal_atomic_percent": {"Fe": 63.0, "Nb": 8.0, "P": 15.0, "Ta": 14.0}, "how_its_cells_were_made": "The learned potential PET-OMat-S 1.0 cooled 4 melts of about 100 atoms (starting temperature 2000 to 2300 K) at 22 to 25 K/ps, with its pressure corrected to DFT's, to 45% of their starting temperature, and then to 300 K in a few ps. VASP, in r²SCAN at one k-point, with collinear spin from a ferromagnetic start, then relaxed each glass's atoms and volume at 0 K. So fast a quench leaves more disorder than a real glass has, and the composition may really crystallise or unmix.", "cell": "Number 2 of 4. One cell's values scatter about the glass's.", "atoms_in_the_cell": {"Fe": 64, "Nb": 8, "P": 16, "Ta": 14}, "structure": {"method": "A learned potential's quench, relaxed in r²SCAN by VASP.", "cubic_cell_side_angstrom": 11.007, "positions_angstrom": {"Fe": [[5.79, 3.27, 9.51], [4.66, 9.18, 3.37], [7.11, 7.65, 6.8], [9.79, 1.02, 6.69], [8.01, 2.56, 8.81], [7.41, 3.38, 1.0], [10.8, 9.53, 6.98], [6.56, 1.3, 10.87], [5.51, 5.7, 6.57], [0.36, 9.66, 1.54], [9.1, 5.28, 4.34], [1.18, 1.97, 10.43], [4.58, 0.4, 1.38], [6.7, 9.84, 1.93], [6.44, 1.71, 2.39], [7.21, 5.13, 8.23], [3.18, 8.27, 4.89], [5.05, 3.99, 5.12], [1.92, 3.41, 8.26], [2.63, 1.83, 1.3], [4.84, 2.91, 0.83], [3.27, 0.1, 4.71], [8.56, 0.26, 1.23], [8.31, 6.3, 0.67], [6.26, 9.2, 8.48], [3.15, 4.18, 10.36], [0.98, 0.54, 5.69], [2.56, 7.8, 2.17], [8.21, 9.81, 6.6], [1.88, 8.65, 8.65], [6.54, 3.34, 6.92], [0.21, 1.08, 1.79], [5.08, 10.21, 10.37], [3.52, 5.21, 1.68], [6.87, 6.11, 4.55], [8.2, 7.49, 2.76], [10.67, 0.16, 10.67], [1.48, 5.9, 0.63], [10.01, 4.92, 8.34], [10.73, 9.05, 9.38], [0.23, 4.18, 10.18], [7.53, 1.21, 6.51], [10.38, 2.36, 8.79], [5.52, 4.37, 2.72], [4.3, 5.24, 8.59], [8.58, 4.48, 10.15], [4.3, 6.31, 4.03], [4.23, 3.18, 7.54], [6.55, 8.05, 10.97], [9.41, 2.15, 10.92], [2.42, 9.8, 6.56], [10.45, 7.28, 7.68], [1.58, 3.42, 2.97], [10.39, 6.46, 10.49], [2.56, 10.47, 2.48], [3.0, 5.42, 6.29], [3.43, 0.96, 7.08], [1.76, 6.45, 4.05], [8.94, 3.52, 6.51], [5.26, 1.66, 5.53], [9.4, 9.51, 2.98], [7.14, 8.86, 4.29], [4.11, 2.23, 3.27], [1.4, 7.55, 6.38]], "Nb": [[9.99, 4.3, 1.59], [2.32, 10.17, 10.86], [1.67, 6.06, 8.77], [3.7, 7.22, 10.54], [7.89, 0.4, 4.18], [5.63, 7.12, 2.13], [2.53, 2.77, 5.57], [3.99, 7.74, 7.46]], "P": [[5.41, 7.74, 5.25], [4.31, 9.07, 1.14], [8.94, 2.1, 2.43], [3.78, 10.17, 8.5], [7.62, 5.24, 2.51], [7.28, 10.15, 10.5], [10.0, 10.48, 5.03], [3.27, 4.42, 3.85], [5.42, 0.2, 3.69], [1.6, 1.3, 3.61], [1.52, 3.71, 0.88], [5.84, 6.95, 8.95], [1.08, 7.97, 10.96], [8.74, 5.84, 6.58], [0.15, 4.96, 3.65], [0.29, 2.67, 6.77]], "Ta": [[3.69, 1.51, 9.79], [10.47, 2.57, 4.37], [5.89, 0.91, 8.23], [10.77, 7.12, 2.33], [9.55, 7.78, 5.16], [1.18, 0.35, 8.35], [8.38, 7.25, 9.13], [7.43, 3.29, 4.33], [9.16, 8.81, 0.48], [0.34, 5.16, 6.11], [5.87, 5.32, 10.95], [5.44, 10.07, 6.06], [0.95, 9.23, 4.15], [8.93, 10.91, 8.86]]}}, "density": {"method": "The volume that VASP's r²SCAN gave after the learned potential's quench.", "known_error": "Against 31 measured amorphous metals it was 3% high on average, and its root-mean-square error in a change was 9%.", "g_per_cm3": 9.15}}